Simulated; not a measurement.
{"series": "Ions by the loss of Br from NH₃₋ₙBrₙ, in the gas", "what_changes": "the number of H ligands that Br replaces, n", "about": "These values are gathered from the members' own records, and the series may have further members that aren't given here. A pair of members is compared in the methods that have both. The methods disagree on it if two put it in opposite orders, each by more than any stated margin, and it's otherwise too close to tell if one is within that margin. Signs are counted likewise. A percentage is null where the mean size is within the margin. Agreement between methods doesn't show that they're right.", "quantities": [{"quantity": "the threshold at 0 K of dissociative attachment, with the electron on what is lost, in eV", "methods_and_checks": ["A threshold is the least energy that an electron has to bring for the parts at rest, with no barrier or resonance calculated, and a negative one means that the step gives out energy. Single points in PySCF, in a triple-zeta basis with diffuse functions (quadruple zeta for CCSD(T)), on ωB97X-D3(BJ) structures, with a shared spin–orbit shift and, unless the value is vertical, zero-point energy. A member may never have been made. Each ion has the lowest form that any start reached. Other isomers weren't searched for, and may lie lower. Thresholds of attachment aren't checked against measurements."], "members": [{"member": "e⁻ + NH2Br → NH2 + Br⁻", "ωB97M-V": -1.13, "PBE0-D3(BJ)": -1.13, "r²SCAN-D4": -1.27, "B2GP-PLYP-D3(BJ)": -1.2, "CCSD(T)": -1.15}, {"member": "e⁻ + NHBr2 → NHBr + Br⁻", "ωB97M-V": -1.65, "PBE0-D3(BJ)": -1.67, "r²SCAN-D4": -1.79, "B2GP-PLYP-D3(BJ)": -1.64, "CCSD(T)": -1.64}, {"member": "e⁻ + NBr3 → NBr2 + Br⁻", "ωB97M-V": -2.12, "PBE0-D3(BJ)": -2.18, "r²SCAN-D4": -2.3, "B2GP-PLYP-D3(BJ)": -2.06, "CCSD(T)": -2.08}], "agreement": {"margin": 0.05, "all methods": {"on_each_member's_sign": {"agree": 3, "disagree": 0}, "on_each_pair's_order": {"agree": 3, "disagree": 0}}, "PBE0-D3(BJ) against ωB97M-V": {"on_each_member's_sign": {"agree": 3, "disagree": 0}, "on_each_pair's_order": {"agree": 3, "disagree": 0}, "mean_difference": -0.0267, "mean_absolute_difference_as_percent_of_the_mean_size": 1.6, "mean_absolute_difference_in_changes_between_members_as_percent_of_their_mean_size": 6.1}, "r²SCAN-D4 against ωB97M-V": {"on_each_member's_sign": {"agree": 3, "disagree": 0}, "on_each_pair's_order": {"agree": 3, "disagree": 0}, "mean_difference": -0.153, "mean_absolute_difference_as_percent_of_the_mean_size": 9.4, "mean_absolute_difference_in_changes_between_members_as_percent_of_their_mean_size": 4.0}, "B2GP-PLYP-D3(BJ) against ωB97M-V": {"on_each_member's_sign": {"agree": 3, "disagree": 0}, "on_each_pair's_order": {"agree": 3, "disagree": 0}, "mean_difference": 0.0, "mean_absolute_difference_as_percent_of_the_mean_size": 2.9, "mean_absolute_difference_in_changes_between_members_as_percent_of_their_mean_size": 13.1}, "CCSD(T) against ωB97M-V": {"on_each_member's_sign": {"agree": 3, "disagree": 0}, "on_each_pair's_order": {"agree": 3, "disagree": 0}, "mean_difference": 0.01, "mean_absolute_difference_as_percent_of_the_mean_size": 1.4, "mean_absolute_difference_in_changes_between_members_as_percent_of_their_mean_size": 6.1}}}, {"quantity": "the threshold at 0 K of dissociative ionisation, in eV", "methods_and_checks": ["A threshold is the least energy that an electron has to bring for the parts at rest, with no barrier or resonance calculated, and a negative one means that the step gives out energy. Single points in PySCF, in a triple-zeta basis with diffuse functions (quadruple zeta for CCSD(T)), on ωB97X-D3(BJ) structures, with a shared spin–orbit shift and, unless the value is vertical, zero-point energy. A member may never have been made. Each ion has the lowest form that any start reached. Other isomers weren't searched for, and may lie lower. The check that follows covers only the members that are marked as within it. On 16 measured thresholds of dissociative ionisation (of halomethanes, three hydrides and three carbonyls), ωB97M-V is off by a mean of 0.25 eV (2.1%), which passes the limit of 3% that was set beforehand, as do its trends."], "members": [{"member": "e⁻ + NH2Br → NH2⁺ + Br + 2 e⁻", "ωB97M-V": 13.21, "PBE0-D3(BJ)": 13.23, "r²SCAN-D4": 13.14, "B2GP-PLYP-D3(BJ)": 13.11, "CCSD(T)": 13.23}, {"member": "e⁻ + NHBr2 → NHBr⁺ + Br + 2 e⁻", "note": "The singlet of NHBr⁺ lies too close to its triplet to be sure of its spin.", "ωB97M-V": 11.74, "PBE0-D3(BJ)": 11.7, "r²SCAN-D4": 11.62, "B2GP-PLYP-D3(BJ)": 11.73, "CCSD(T)": 11.83}, {"member": "e⁻ + NBr3 → NBr2⁺ + Br + 2 e⁻", "ωB97M-V": 10.7, "PBE0-D3(BJ)": 10.7, "r²SCAN-D4": 10.6, "B2GP-PLYP-D3(BJ)": 10.65, "CCSD(T)": 10.7}], "agreement": {"margin": 0.05, "all methods": {"on_each_member's_sign": {"agree": 3, "disagree": 0}, "on_each_pair's_order": {"agree": 3, "disagree": 0}}, "PBE0-D3(BJ) against ωB97M-V": {"on_each_member's_sign": {"agree": 3, "disagree": 0}, "on_each_pair's_order": {"agree": 3, "disagree": 0}, "mean_difference": -0.00667, "mean_absolute_difference_as_percent_of_the_mean_size": 0.2, "mean_absolute_difference_in_changes_between_members_as_percent_of_their_mean_size": 2.4}, "r²SCAN-D4 against ωB97M-V": {"on_each_member's_sign": {"agree": 3, "disagree": 0}, "on_each_pair's_order": {"agree": 3, "disagree": 0}, "mean_difference": -0.0967, "mean_absolute_difference_as_percent_of_the_mean_size": 0.8, "mean_absolute_difference_in_changes_between_members_as_percent_of_their_mean_size": 2.0}, "B2GP-PLYP-D3(BJ) against ωB97M-V": {"on_each_member's_sign": {"agree": 3, "disagree": 0}, "on_each_pair's_order": {"agree": 3, "disagree": 0}, "mean_difference": -0.0533, "mean_absolute_difference_as_percent_of_the_mean_size": 0.4, "mean_absolute_difference_in_changes_between_members_as_percent_of_their_mean_size": 3.6}, "CCSD(T) against ωB97M-V": {"on_each_member's_sign": {"agree": 3, "disagree": 0}, "on_each_pair's_order": {"agree": 3, "disagree": 0}, "mean_difference": 0.0367, "mean_absolute_difference_as_percent_of_the_mean_size": 0.3, "mean_absolute_difference_in_changes_between_members_as_percent_of_their_mean_size": 3.6}}}, {"quantity": "the threshold at 0 K of dissociative attachment, with the electron on what remains, in eV", "methods_and_checks": ["A threshold is the least energy that an electron has to bring for the parts at rest, with no barrier or resonance calculated, and a negative one means that the step gives out energy. Single points in PySCF, in a triple-zeta basis with diffuse functions (quadruple zeta for CCSD(T)), on ωB97X-D3(BJ) structures, with a shared spin–orbit shift and, unless the value is vertical, zero-point energy. A member may never have been made. Each ion has the lowest form that any start reached. Other isomers weren't searched for, and may lie lower. Thresholds of attachment aren't checked against measurements."], "members": [{"member": "e⁻ + NH2Br → NH2⁻ + Br", "ωB97M-V": 1.43, "PBE0-D3(BJ)": 1.59, "r²SCAN-D4": 1.52, "B2GP-PLYP-D3(BJ)": 1.39, "CCSD(T)": 1.39}, {"member": "e⁻ + NHBr2 → NHBr⁻ (as loosely held pieces) + Br", "note": "NHBr⁻ has 1 stretched or broken N–Br bond (3.49 Å). Without the long bond, its pieces are NH (Hirshfeld charge -0.15) and Br (Hirshfeld charge -0.85). So this value isn't comparable with an intact ion's.", "ωB97M-V": -0.02, "PBE0-D3(BJ)": 0.08, "r²SCAN-D4": 0.03, "B2GP-PLYP-D3(BJ)": -0.05, "CCSD(T)": -0.01}, {"member": "e⁻ + NBr3 → NBr2⁻ (as loosely held pieces) + Br", "note": "NBr2⁻ has 1 stretched or broken N–Br bond (4.89 Å). Without the long bond, its pieces are NBr (Hirshfeld charge -0.16) and Br (Hirshfeld charge -0.83). So this value isn't comparable with an intact ion's.", "ωB97M-V": -1.2, "PBE0-D3(BJ)": -1.19, "r²SCAN-D4": -1.3, "B2GP-PLYP-D3(BJ)": -1.13, "CCSD(T)": -1.13}], "agreement": {"margin": 0.05, "all methods": {"on_each_member's_sign": {"agree": 2, "disagree": 0, "too_close_to_tell": 1}, "on_each_pair's_order": {"agree": 3, "disagree": 0}}, "PBE0-D3(BJ) against ωB97M-V": {"on_each_member's_sign": {"agree": 2, "disagree": 0, "too_close_to_tell": 1}, "on_each_pair's_order": {"agree": 3, "disagree": 0}, "mean_difference": 0.09, "mean_absolute_difference_as_percent_of_the_mean_size": 10.2, "mean_absolute_difference_in_changes_between_members_as_percent_of_their_mean_size": 5.7}, "r²SCAN-D4 against ωB97M-V": {"on_each_member's_sign": {"agree": 2, "disagree": 0, "too_close_to_tell": 1}, "on_each_pair's_order": {"agree": 3, "disagree": 0}, "mean_difference": 0.0133, "mean_absolute_difference_as_percent_of_the_mean_size": 9.1, "mean_absolute_difference_in_changes_between_members_as_percent_of_their_mean_size": 7.2}, "B2GP-PLYP-D3(BJ) against ωB97M-V": {"on_each_member's_sign": {"agree": 2, "disagree": 0, "too_close_to_tell": 1}, "on_each_pair's_order": {"agree": 3, "disagree": 0}, "mean_difference": 0.0, "mean_absolute_difference_as_percent_of_the_mean_size": 5.3, "mean_absolute_difference_in_changes_between_members_as_percent_of_their_mean_size": 4.2}, "CCSD(T) against ωB97M-V": {"on_each_member's_sign": {"agree": 2, "disagree": 0, "too_close_to_tell": 1}, "on_each_pair's_order": {"agree": 3, "disagree": 0}, "mean_difference": 0.0133, "mean_absolute_difference_as_percent_of_the_mean_size": 4.5, "mean_absolute_difference_in_changes_between_members_as_percent_of_their_mean_size": 4.2}}}]}